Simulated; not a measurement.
{"formula": "PmBN2", "space_group": "R-3c", "property": "relaxed structure and formation energy", "method": {"name": "r²SCAN", "program": "our DFT code", "known_error": "On compounds of trivalent lanthanides with 4f in the core in our tests, it missed measured volumes by 1.5% and five formation enthalpies by 0.1 eV per atom on average. Its competing phases and elements may have used any of our builds. Put on one zero, their energies agreed within 0.13 meV per atom in nine of ten, but about one magnetic run in fifty ended in another state."}, "notes": ["A learned potential took the relaxation's first steps, and DFT finished it. No distortion of lower symmetry was looked for, except any that an order of spins or orbitals brings, so the crystal may be unstable against one.", "The hull is built from a list of measured and predicted phases of these elements, in the same method. Most of those were relaxed by a learned potential and then loosely by DFT, which in a few left the potential's cell as it was.", "The density takes Pm's mass number as 145.", "A label such as N1 counts that element's sites, in the structure's order.", "The formation energy is relative to double hcp Pm, α-rhombohedral B and N₂ molecules.", "Pm is calculated as trivalent, with its 4f electrons held in the core, so their moment and levels are left out. Its PAW file is pslibrary's, regenerated with an added f projector that was set by agreement with VASP.", "Holding 4f in the core leaves false steps in formation energy from one lanthanide to the next. The energy above the hull mostly cancels these steps. A frozen 4f shell overstates the lanthanides' contraction. In our r²SCAN tests against measured cells, insulators' volumes were typically 2% too large with Pr or Nd and 1 to 2% too small with Dy to Tm, against 0.5% too large with Y, La or Lu.", "Promethium has no stable isotope, so this crystal is radioactive.", "The gap in r²SCAN is usually too narrow, but the 4f levels that are left out, above all Pr's and Tb's, can really lie inside a wide gap, and make the real one narrower still."], "caution": "Some of these results are doubtful; see the notes after them.", "structure": {"cell": {"a": 12.063, "c": 6.877}, "sites": [["Pm", "18e", 0.4545, 0, 0.25], ["B", "18e", 0.1198, 0, 0.25], ["N", "18e", 0.2419, 0, 0.25], ["N", "18e", 0.8771, 0, 0.25]], "relaxed_in": "r²SCAN", "before_relaxation": {"source": "a guess, made by putting other elements into another crystal's structure, and relaxing or resizing it with learned potentials", "space_group": "R-3c", "cell": {"a": 12.081, "c": 6.801}, "sites": [["Pm", "18e", 0.455, 0, 0.25], ["B", "18e", 0.1198, 0, 0.25], ["N", "18e", 0.242, 0, 0.25], ["N", "18e", 0.8771, 0, 0.25]]}}, "values": {"formation_energy_eV_per_atom": -1.567, "energy_above_hull_meV_per_atom": 0, "band_gap_eV": 2.63, "gap_is_direct": true, "least_direct_gap_eV": 2.63, "density_g_per_cm3": 6.34, "volume_Å3_per_atom": 12.04, "magnetic_order_without_4f_moments": "none", "dimensions_of_bonding": 3, "is_polar": false, "nearest_neighbours_Å": {"B–N": 1.46, "Pm–N": 2.49}, "neighbours": {"Pm": "7 N at 2.49 to 2.64 Å, 4 B (2 at 2.81 and 2 at 3.20 Å) and 8 Pm (2 at 3.41, 2 at 3.61 and 4 at 3.71 Å) [2 more N at 3.43 Å]", "B": "3 N (2 at 1.46 and 1 at 1.47 Å)", "N1": "1 B at 1.47 Å and 5 Pm (2 at 2.50, 1 at 2.56 and 2 at 2.64 Å)", "N2": "2 B at 1.46 Å (117° apart) and 2 Pm at 2.49 Å"}, "lowest_mixture_of_other_formulas": [{"formula": "BN", "space_group": "P6_3/mmc", "share_of_atoms": 0.5, "formation_energy_eV_per_atom": -1.379, "structure_is_from": "the Materials Project"}, {"formula": "PmN", "space_group": "Fm-3m", "share_of_atoms": 0.5, "formation_energy_eV_per_atom": -1.671, "structure_is_from": "the Materials Project"}], "energy_above_that_mixture_meV_per_atom": -42}, "notes_on_the_results": {"notes": ["Through its 7 N, Pm shares faces with 2 Pm, edges with 6 Pm and 2 B, and corners with 4 Pm and 5 B. Through its 3 N, B shares edges with 2 Pm, and corners with 5 Pm and 2 B (B–N–B 117°).", "Learned potentials relaxed some other structures of this formula and put them higher, and DFT didn't calculate them, so one may still be lower. The nearest is in space group P-1, and is estimated to lie about 20 meV per atom higher.", "The relaxed crystal is itself among the listed phases, one built by analogy with a form of SmBN₂.", "No moments survive from a start with parallel spins.", "The band gap is direct, at Γ."]}, "run_times": {"relaxation_and_ground_state": ["The learned potential PET-OMat, first guess at the structure, which DFT may not use (24 atoms): 11 s on 4 vCPUs (Intel Xeon).", "Our DFT code, r²SCAN single point, 2 runs (24 atoms): 28 s (32 k-points, spin-polarised) and 40 s (135 k-points) on 4 vCPUs (Intel Xeon).", "Our DFT code, r²SCAN relaxation (24 atoms, 32 k-points, 6 steps): 16 s on 4 vCPUs (Intel Xeon).", "Our DFT code, r²SCAN single point with band energies (24 atoms, 32 k-points, bands at 32 k-points): 11 s on 16 vCPUs (Intel Xeon).", "Our DFT code, r²SCAN single point with band energies (24 atoms, 32 k-points, bands at 3 k-points): 21 s on 4 vCPUs (Intel Xeon).", "Together these used 11 vCPU-minutes."]}}